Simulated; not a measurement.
{"formula": "AgCuAl2Se4", "space_group": "I-42m", "property": "point defect", "of": {"defect": "Co on Cu's site"}, "method": {"name": "r²SCAN supercell at one k-point, searched from several starting structures in PBEsol, corrected for its size, and set against HSE06's band edges", "program": "VASP 6.6.1, with our DFT code for the band edges and the permittivity, and pydefect 0.10.1 for the correction", "known_error": "Twenty-nine levels of Ti to Cu, nearly all in tetrahedral semiconductors, were 0.2 eV from measured ones on average, but both in gaps of over 3.5 eV were 0.8 too high; formation energies were 0.5 eV off for Schottky and Frenkel pairs, nearly all in halides, and a like calculation of neutral oxygen vacancies was 0.8 eV off."}, "notes": ["Charges from +4 to −4 were calculated, in a supercell of 48 atoms whose images lie 10.6 Å apart. There, at one mean-value k-point, away from Γ, VASP relaxed 47 defect structures with PBEsol, and then, with r²SCAN, the best at each charge that the defect held. A relaxation stops, often at its first step in the second functional, once it is predicted to gain under 4 meV more in the first or 8 meV in the second, and that gain is counted. One that runs out of steps may have up to 50 meV left. The size correction (after Kumagai and Oba) uses a static permittivity of 8.3 to 8.9 by axis.", "Only the nearest neighbours are listed, so longer bonds may be left out.", "The remaining notes are on the crystal's structure and ground state.", "r²SCAN puts Cu's and Ag's filled d levels too high, so such a compound's gap is typically 0.6 to 1.1 eV too narrow, and can close."], "caution": "Some of these results are doubtful; see the notes after them.", "values": {"host_band_gap_eV": 1.75, "stable_charges": [1, 0], "further_charges_may_be_stable": true, "transition_levels": [{"charges": "+1/0", "above_valence_band_eV": 0.96, "below_conduction_band_eV": 0.78}], "formation_energy_with_fermi_level_at_valence_band_top_eV": {"+1": -0.5, "0": 0.46}, "formation_energy_with_fermi_level_in_mid_gap_eV": 0.37, "growth_for_these_energies": {"favours_the_defect": "most", "chemical_potentials_from_elements_at_0_K_eV": {"Co": 0.0, "Cu": -0.19}, "in_equilibrium_with": ["the phases into which the crystal would decompose, in its place", "elemental Co", "solid CuAlSe₂ from the Materials Project", "solid CoSe (structure by analogy)", "solid CuAl₅Se₈ (structure by analogy)"]}, "unpaired_electrons": {"+1": 3, "0": 2}, "capture_of_a_carrier": {"charge_before": 0, "captures": "hole", "zero_phonon_line_eV": 0.96, "relaxation_energy_eV": 0.18, "mean_phonon_energy_meV": 31, "huang_rhys_factor": 5.7, "classical_barrier_to_nonradiative_capture_eV": 0.87, "emission_peak_if_radiative_eV": 0.78, "emission_width_at_300_K_eV": 0.24}}, "structure": {"cell": {"a": 5.595, "c": 11.775}, "sites": [["Ag", "2a", 0, 0, 0], ["Cu", "2b", 0, 0, 0.5], ["Al", "4d", 0, 0.5, 0.25], ["Se", "8i", 0.2346, 0.2346, 0.368]], "relaxed_in": "r²SCAN", "starting_structure": "a calculated one from the Alexandria database"}, "ground_state": {"method": "r²SCAN", "program": "our DFT code", "energy_above_hull_meV_per_atom": 34, "magnetic_order": "none"}, "notes_on_the_results": {"notes": ["Aligned by the mean electrostatic potential, HSE06's valence-band top lies 0.59 eV below r²SCAN's, and its conduction-band bottom 0.07 eV above r²SCAN's, whose gap is 1.09 eV with the supercell's settings. Unless it is said below, a deep level stays put while those edges move, so its depth changes by that edge's shift.", "At a charge of +1, with three unpaired electrons and 88% of the atoms' spin on one Co, it has 4 Se at 2.43 Å, where Cu had 4 Se at 2.42 Å. At a charge of 0, with two unpaired electrons and 96% of the atoms' spin on one Co, it has 4 Se at 2.40 to 2.47 Å, where Cu had 4 Se at 2.42 Å.", "These energies put the crystal 34 meV per atom above its competing phases of other formulas, so it is taken as level with them, which narrows the chemical potentials' range or fixes them.", "At a charge of 0 the defect can capture a hole from the valence-band top, which frees 0.96 eV. The atoms then move, by 2.3 amu^½ Å in mass-weighted distance, and give 0.18 eV to phonons, so the emission peaks at 0.78 eV. Of that relaxation, 0.07 eV is the correction for the cell's size, mostly for the ions' polarisation beyond it. The motion and its forces are only those within the cell. By the forces that set off that motion, the phonons' mean energy is 31 meV, and so the Huang–Rhys factor is 5.7. That makes the band 0.17 eV wide at half its height in the cold, and 0.24 eV at 300 K. The two states' parabolas cross 0.87 eV up, which is the classical barrier to capture without light. Any error in HSE06's gap passes into these energies. Stiff modes rule the phonons' mean energy, so the Huang–Rhys factor is a lower bound. This isn't the light of a transition within Co's own d or f shells, which wasn't calculated. In our tests in GaN, this method's emission peaks were 0.15 to 0.9 eV too low.", "Where Co has a partly filled d or f shell, its levels are less sure, since r²SCAN misplaces such a shell. At a charge of +2 a state with two unpaired electrons lay lowest in PBEsol, but had some of its charge in a band. So the one that was kept, with no unpaired electrons, may be an excited state, and that charge more stable than it seems.", "With the Fermi level at the valence-band top, the formation energy is 4.07 eV at a charge of +4, 0.92 eV at +2, 3.24 eV at −1, 5.62 eV at −2, 8.06 eV at −3 and 11.84 eV at −4. By these runs those charges are never stable, and in a larger cell the defect may not keep them.", "With the Fermi level less than 0.50 eV above the valence-band top its energy is below zero, so it would form until it had pushed the Fermi level back."]}, "run_times": {"this_property": ["Our DFT code, r²SCAN single point (8 atoms, 75 k-points): 11 s on 4 vCPUs (Intel Xeon Platinum 8488C).", "Our DFT code, HSE06 single point (8 atoms, 75 k-points): 35 s on 16 vCPUs (Intel Xeon).", "Our DFT code, r²SCAN single point with band energies (8 atoms, 147 k-points, bands at 4 k-points): 12 s on 4 vCPUs (Intel Xeon).", "Our DFT code, r²SCAN DFPT Γ-point phonons, permittivity and Born charges with their ground state (8 atoms, 147 k-points, 8×8×8 k-mesh for the density and further k-points of its own for the field's response): 3.2 min on 4 vCPUs (Intel Xeon 6975P-C).", "pydefect, finite-size charge corrections, 51 runs: 2 to 4 s each on 4 vCPUs, summing to 2.0 min.", "Its runs, timed or not, include those on the perfect crystal, and any on an element, but not those behind its hull of competing phases."]}}